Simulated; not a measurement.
{"series": "Capture at the (-2/-3) level of interstitials in monoclinic HfO₂", "what_changes": "the atom that is put in", "about": "These values are gathered from the members' own records, and the series may have further members that aren't given here. A pair of members is compared in the methods that have both. The methods disagree on it if two put it in opposite orders, each by more than any stated margin, and it's otherwise too close to tell if one is within that margin. Signs are counted likewise. A percentage is null where the mean size is within the margin. Agreement between methods doesn't show that they're right.", "quantities": [{"quantity": "the level above the valence band, in eV", "methods_and_checks": ["DFT, in supercells of 120 to 224 sites, with the screened hybrid HSE06, r²SCAN with 1/ε∞ of exact exchange (DD-r²SCAN), the middle-range hybrid HISS and plain r²SCAN. Each has its own band edges and its own curves, along the line between the two charges' minima. A small v is a vacancy. HSE06's levels passed their lab check, missing 55 measured ones, mostly in Si, Ge and GaN, by 0.13 eV on average (10% of the gap), while HISS's and r²SCAN's failed it. HSE06's differences within a host missed by 0.14 eV, nearly their own mean size, its only three in oxides were about 0.4 eV too shallow, and no gate oxide or silicon nitride was checked."], "members": [{"member": "N_i", "note": "-2 is never the stable charge. Its own record has further notes. The search for starts, in HSE06 or r²SCAN, met a state well under its own lowest N_i(-3), at this charge or another, in which the host had rearranged further or another defect had formed. That state wasn't taken as a start.", "HSE06": 3.06, "DD-r²SCAN": 3.6, "HISS": 3.74, "r²SCAN": 2.35}, {"member": "Co_i", "note": "-2 is never the stable charge. Its own record has further notes.", "HSE06": 5.44, "DD-r²SCAN": 5.99, "HISS": 6.27, "r²SCAN": 4.23}, {"member": "Ta_i", "note": "-2 is never the stable charge. Its own record has further notes. It's outside the gap in r²SCAN.", "HSE06": 5.52, "DD-r²SCAN": 6.08, "HISS": 6.3, "r²SCAN": 4.74}], "agreement": {"margin": 0.03, "all methods": {"on_each_member's_sign": {"agree": 3, "disagree": 0}, "on_each_pair's_order": {"agree": 2, "disagree": 0, "too_close_to_tell": 1}}, "DD-r²SCAN against HSE06": {"on_each_member's_sign": {"agree": 3, "disagree": 0}, "on_each_pair's_order": {"agree": 3, "disagree": 0}, "mean_difference": 0.55, "mean_absolute_difference_as_percent_of_the_mean_size": 11.8, "mean_absolute_difference_in_changes_between_members_as_percent_of_their_mean_size": 0.8}, "HISS against HSE06": {"on_each_member's_sign": {"agree": 3, "disagree": 0}, "on_each_pair's_order": {"agree": 2, "disagree": 0, "too_close_to_tell": 1}, "mean_difference": 0.763, "mean_absolute_difference_as_percent_of_the_mean_size": 16.3, "mean_absolute_difference_in_changes_between_members_as_percent_of_their_mean_size": 6.1}, "r²SCAN against HSE06": {"on_each_member's_sign": {"agree": 3, "disagree": 0}, "on_each_pair's_order": {"agree": 3, "disagree": 0}, "mean_difference": -0.9, "mean_absolute_difference_as_percent_of_the_mean_size": 19.3, "mean_absolute_difference_in_changes_between_members_as_percent_of_their_mean_size": 20.3}}}, {"quantity": "the mean of the two charges' relaxation energies, in eV", "methods_and_checks": ["DFT, in supercells of 120 to 224 sites, with the screened hybrid HSE06, r²SCAN with 1/ε∞ of exact exchange (DD-r²SCAN), the middle-range hybrid HISS and plain r²SCAN. Each has its own band edges and its own curves, along the line between the two charges' minima. A small v is a vacancy. These missed their lab check: 20 in HSE06, mostly in GaN, were too large by 0.17 eV on average (53% of their mean), as an offset and not a factor, though changes within a host were good to 28%."], "members": [{"member": "N_i", "note": "-2 is never the stable charge. Its own record has further notes.", "HSE06": 1.82, "DD-r²SCAN": 1.88, "HISS": 1.97, "r²SCAN": 1.65}, {"member": "Co_i", "note": "-2 is never the stable charge. Its own record has further notes.", "HSE06": 0.86, "DD-r²SCAN": 0.86, "HISS": 0.89, "r²SCAN": 0.83}, {"member": "Ta_i", "note": "-2 is never the stable charge. Its own record has further notes. r²SCAN's rests on an extended curve.", "HSE06": 0.8, "DD-r²SCAN": 0.83, "HISS": 0.87, "r²SCAN": 0.77}], "agreement": {"margin": 0.03, "all methods": {"on_each_member's_sign": {"agree": 3, "disagree": 0}, "on_each_pair's_order": {"agree": 2, "disagree": 0, "too_close_to_tell": 1}}, "DD-r²SCAN against HSE06": {"on_each_member's_sign": {"agree": 3, "disagree": 0}, "on_each_pair's_order": {"agree": 2, "disagree": 0, "too_close_to_tell": 1}, "mean_difference": 0.03, "mean_absolute_difference_as_percent_of_the_mean_size": 2.6, "mean_absolute_difference_in_changes_between_members_as_percent_of_their_mean_size": 5.9}, "HISS against HSE06": {"on_each_member's_sign": {"agree": 3, "disagree": 0}, "on_each_pair's_order": {"agree": 2, "disagree": 0, "too_close_to_tell": 1}, "mean_difference": 0.0833, "mean_absolute_difference_as_percent_of_the_mean_size": 7.2, "mean_absolute_difference_in_changes_between_members_as_percent_of_their_mean_size": 11.8}, "r²SCAN against HSE06": {"on_each_member's_sign": {"agree": 3, "disagree": 0}, "on_each_pair's_order": {"agree": 3, "disagree": 0}, "mean_difference": -0.0767, "mean_absolute_difference_as_percent_of_the_mean_size": 6.6, "mean_absolute_difference_in_changes_between_members_as_percent_of_their_mean_size": 13.7}}}, {"quantity": "the classical barrier to capturing an electron, in eV, where the level is in the gap and the curves give one under 2.5", "methods_and_checks": ["DFT, in supercells of 120 to 224 sites, with the screened hybrid HSE06, r²SCAN with 1/ε∞ of exact exchange (DD-r²SCAN), the middle-range hybrid HISS and plain r²SCAN. Each has its own band edges and its own curves, along the line between the two charges' minima. A small v is a vacancy. These missed their lab check: half of 16 in HSE06 were 0.12 to 2.3 eV where the measured activation energy is under 0.09, so a high one doesn't show that the real capture is slow."], "members": [{"member": "N_i", "note": "-2 is never the stable charge. Its own record has further notes.", "r²SCAN": 0.08}, {"member": "Co_i", "note": "-2 is never the stable charge. Its own record has further notes.", "DD-r²SCAN": 0.02, "r²SCAN": 0.07}, {"member": "Ta_i", "note": "-2 is never the stable charge. Its own record has further notes.", "DD-r²SCAN": 0.08}]}]}